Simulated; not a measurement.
{"formula": "Sr4Bi2O", "space_group": "P2_1/m", "property": "band gap under pressure", "method": {"name": "r²SCAN+rVV10, from cells of slightly less and more volume with the shape and atoms relaxed, at 0 K", "program": "dft", "known_error": "In our tests of r²SCAN on nine mostly stiff crystals without moments, the gap's dE/d ln V was on average 1.0 eV from the measured one and its dE/dP 7 meV per GPa, though a soft crystal's error per GPa can be many times that."}, "notes": ["The remaining notes are on the crystal's structure and ground state.", "The ground state's two gaps alone don't show whether spin–orbit coupling has inverted the bands.", "Without spin–orbit coupling, the gap in r²SCAN+rVV10 of a compound of Pb, Bi or Po can be far wider than the real one, as it is in PbTe and Bi₂Te₃.", "With spin–orbit coupling a gap in r²SCAN+rVV10 is usually too narrow, unless the bands are inverted, so it needn't be nearer the real one than the gap without."], "caution": "Some of these results are doubtful; see the notes after them.", "values": {"gap_slope_with_pressure_meV_per_GPa": 91.5, "gap_slope_with_log_volume_eV": -2.38, "least_direct_gap_slope_with_log_volume_eV": -2.38, "hydrostatic_bulk_modulus_GPa": 26.0}, "structure": {"cell": {"a": 7, "b": 7.338, "c": 9.875, "beta": 110.8}, "sites": [["Sr", "2e", 0.0744, 0.25, 0.3461], ["Sr", "2e", 0.1292, 0.25, 0.953], ["Sr", "4f", 0.4925, 0.5085, 0.7327], ["Bi", "2e", 0.6936, 0.25, 0.0342], ["Bi", "2e", 0.8046, 0.25, 0.5829], ["O", "2e", 0.2852, 0.25, 0.2097]], "relaxed_in": "r²SCAN+rVV10", "starting_structure": "a calculated one from the Alexandria database"}, "ground_state": {"method": "r²SCAN+rVV10", "program": "dft", "energy_above_hull_meV_per_atom": 85, "band_gap_eV": 0.5, "band_gap_with_spin_orbit_eV": 0.14, "magnetic_order": "none"}, "notes_on_the_results": {"notes": ["With 2% less and more volume (steps of 0.02 in ln V), and the shape and atoms relaxed, the pressure changes by +0.54 and −0.50 GPa, which is a bulk modulus of 26.0 GPa. Each 1% of volume changes a by 0.50%, b by 0.37% and c by 0.05%, and the angles too.", "The r²SCAN+rVV10 gap changes by +50 meV when squeezed and by −46 meV when stretched, so dE/d ln V is −2.38 eV and dE/dP is 91.5 meV per GPa.", "The gap stays direct, so the least direct gap has nearly the same slope.", "Spin–orbit coupling more than halves the gap in r²SCAN+rVV10, so these values, which leave it out, may be far off.", "The remaining notes are on the crystal's structure and ground state.", "The crystal lies 85 meV per atom above another structure of this formula, one from the Materials Project in space group I4mm."]}, "run_times": {"this_property": ["r²SCAN+rVV10 relaxation in a fixed cell, 7 runs (14 atoms, 90 k-points): from 11 s (1 step) to 33 s (5 steps) on 16 vCPUs (AMD EPYC), summing to 2.8 min.", "r²SCAN+rVV10 single point with band energies, 3 runs (14 atoms, 60 k-points): from 13 s (bands at 32 k-points) to 15 s (bands at 56 k-points) on 16 vCPUs (AMD EPYC), summing to 42 s.", "Together these used 55 vCPU-minutes."]}}